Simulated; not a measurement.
{"formula": "GeO2", "space_group": "I4_1/amd", "property": "refractive index and optical absorption", "method": {"name": "r²SCAN by independent particles, moved to HSE06's gap, without excitons, local fields, phonons or spin–orbit coupling", "program": "dft", "known_error": "In our tests on 54 crystals with direct gaps over 1.2 eV, it missed the refractive index measured below the gap by 3% on average, while Abbe numbers were about a quarter too high, and absorption near the edge was often only half the measured."}, "notes": ["The remaining notes are on the crystal's structure and ground state.", "The gap in r²SCAN is typically 20 to 30% too narrow, by our tests."], "structure": {"origin_choice": 2, "cell": {"a": 3.705, "c": 9.034}, "sites": [["Ge", "4a", 0, 0.75, 0.125], ["O", "8e", 0, 0.25, 0.0821]], "relaxed_in": "r²SCAN", "starting_structure": "a calculated one from the Alexandria database"}, "values": {"refractive_index_at_long_wavelengths": 1.85, "electronic_permittivity": 3.42, "refractive_index_at_589_nm": 1.87, "refractive_index_at_589_nm_by_polarisation": {"across c": 1.86, "along c": 1.9}, "birefringence_at_long_wavelengths": 0.041, "birefringence_at_589_nm": 0.041, "abbe_number": 54, "onset_of_direct_absorption_at_1_per_μm_eV": 5.33, "onset_above_band_gap_eV": 0.84, "onset_of_direct_absorption_at_10_per_μm_eV": 6.1, "direct_absorption_at_589_nm_per_μm": 0, "efficiency_of_an_ideal_solar_cell_0.5_μm_thick_by_direct_absorption_percent": 0.0}, "measured": ["Measured on GeO2 (P42/mnm): electronic permittivity 4.4 (along c).", "Measured on GeO2 (quartz, P3121): refractive index 1.735.", "Measured on GeO2 (P3221): refractive index 1.695 (single crystal, at 589 nm, in the basal plane, polarizing microscope).", "Measured on GeO2 (P3121): refractive index 1.735 (at 589 nm, along c, polarizing microscope).", "Measured on GeO2 (α-quartz type, P3121): refractive index 1.695 (in the basal plane).", "Measured on GeO2 (α-quartz type, P3121): refractive index 1.735 (along c).", "Measured on GeO2 (hexagonal, P3121): size of the birefringence 0.04."], "ground_state": {"method": "r²SCAN", "program": "dft", "energy_above_hull_meV_per_atom": 83, "magnetic_order": "none"}, "notes_on_the_results": {"notes": ["Every transition is moved up by 1.26 eV, which makes the least direct gap 5.16 eV, as in HSE06. The band gap in HSE06 is 4.49 eV, and without phonons nothing is absorbed between the two.", "The transition across r²SCAN's least direct gap, at Γ, is forbidden or nearly so: its Kane energy 2|p|²/m is under 0.01 eV. The first transition at that point whose mean Kane energy is 1 eV or more lies 0.16 eV higher.", "Some polarisation reaches 1 per μm at 5.32 eV, and at 5.82 eV all of them do, a spread of 0.50 eV. By axis, it is first reached at 5.32 eV across c and 5.82 eV along c.", "Up to 12 eV, the mean ε₂, smoothed by 0.1 eV, has a peak of 3.6 at 10.1 eV.", "The onsets share the error of HSE06's gap. In our tests on crystals other than halides to which it gave 4 to 6 eV, HSE06 missed 14 measured band gaps by 0.4 eV on average, nearly always too narrow, and 28 edges of absorption by as much, either way.", "The remaining notes are on the crystal's structure and ground state.", "The crystal lies 83 meV per atom above another structure of this formula, one from the Materials Project in space group P4_2/mnm."]}, "run_times": {"this_property": ["HSE06 single point with band energies (6 atoms, 75 k-points, bands at 5 k-points): 4 s on 16 vCPUs (Intel Xeon).", "r²SCAN single point with independent-particle optics (6 atoms, 243 k-points, 42 bands, k·p interpolation between the k-points): 17 s on 4 vCPUs (Intel Xeon).", "r²SCAN single point with independent-particle optics (6 atoms, 243 k-points, 1 k-point for the optics, 11 empty bands): 6 s on 4 vCPUs (Intel Xeon).", "Together these used 2.6 vCPU-minutes."]}}